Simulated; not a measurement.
{"formula": "TbB3O6", "space_group": "C2/c", "property": "phonon spectrum", "method": {"name": "harmonic phonons by finite displacements in r²SCAN", "program": "Our DFT code for the forces and phonopy 4.13 for the dynamical matrices, with our own scripts for the force constants, their interpolation and the sums", "known_error": "In our tests of r²SCAN, 11 of 136 crystals with a measured structure had an imaginary mode, and in 7 crystals whose lowest mode was at 20i to 73i cm⁻¹, VASP's lay within 9 cm⁻¹ of it. Those tests had phonopy's usual interpolation, and not this one, which hasn't been tested against measurement. It's least sure for the softest sound waves, which it can make too stiff or too soft, above all in layers, chains or molecules."}, "notes": ["The force constants are from frozen waves at 6 distinct wavevectors, on a superlattice that is at least 12 Å across.", "The LO–TO splitting is from Born charges and ε∞ found by perturbation theory in our DFT code with r²SCAN.", "The optical frequencies at Γ are without the shift of the longitudinal modes.", "The zone's boundary is listed only where a wave doubles the cell.", "A negative frequency is an imaginary one.", "Wavevectors q are in the reciprocal axes of the conventional cell.", "Our tests of these vibrations against measurement had no crystal with a partly filled 4f shell in the core.", "The remaining notes are on the crystal's structure and ground state.", "A real form can lie above another if it is made at high pressure or temperature. DFT can also misrank two forms, as r²SCAN puts rutile above anatase, and hcp Co above bcc.", "Tb is calculated as trivalent, with its 4f electrons held in the core, so their moment and levels are left out. Its PAW file is pslibrary's, regenerated with an added f projector that was set by agreement with VASP.", "Tb's filled 4f level can really lie above the anions' bands, and narrow the gap greatly.", "The gap in r²SCAN is usually too narrow, unless a real 4f level lies inside it."], "caution": "Some of these results are doubtful; see the notes after them.", "structure": {"cell": {"a": 9.613, "b": 7.992, "c": 6.178, "beta": 126.03}, "sites": [["Tb", "4e", 0, 0.2019, 0.25], ["B", "4e", 0, 0.7799, 0.25], ["B", "8f", 0.225, 0.4367, 0.0898], ["O", "8f", 0.1011, 0.3135, 0.997], ["O", "8f", 0.1045, 0.1094, 0.7055], ["O", "8f", 0.2005, 0.4061, 0.5061]], "relaxed_in": "r²SCAN", "starting_structure": "a measured one from the Crystallography Open Database"}, "values": {"has_imaginary_modes": true, "most_imaginary_frequency_cm-1": -21, "most_imaginary_at": "q = (1, 0, 0)", "highest_frequency_cm-1": 1583, "optical_frequencies_at_gamma_cm-1": [99, 100, 136, 143, 151, 176, 181, 185, 187, 212, 218, 219, 227, 258, 268, 268, 305, 309, 341, 365, 371, 372, 453, 497, 520, 524, 536, 552, 552, 590, 613, 618, 641, 668, 671, 755, 758, 770, 779, 816, 822, 889, 943, 944, 970, 1060, 1097, 1112, 1117, 1172, 1201, 1222, 1303, 1410, 1430, 1438, 1452], "highest_longitudinal_frequency_at_gamma_cm-1": 1583, "frequencies_at_zone_boundary_cm-1": {"q = (1, 0, 0)": [-21, 85, 92, 114, 118, 120, 145, 160, 184, 185, 185, 189, 213, 214, 227, 235, 236, 239, 248, 297, 319, 344, 369, 409, 409, 464, 511, 522, 522, 528, 538, 552, 562, 625, 627, 632, 681, 704, 717, 731, 791, 809, 818, 831, 904, 937, 953, 967, 1094, 1109, 1119, 1152, 1174, 1180, 1200, 1372, 1406, 1410, 1414, 1557], "q = (1/2, 1/2, 0)": [60, 82, 93, 95, 123, 126, 148, 172, 176, 184, 197, 204, 209, 218, 220, 222, 247, 248, 263, 283, 309, 332, 351, 358, 451, 460, 495, 510, 525, 540, 571, 575, 585, 588, 621, 623, 694, 695, 705, 711, 764, 769, 884, 892, 919, 920, 955, 960, 1042, 1099, 1117, 1132, 1199, 1205, 1265, 1286, 1417, 1419, 1454, 1531], "q = (1/2, 1/2, 1/2)": [84, 98, 102, 129, 132, 139, 146, 152, 154, 174, 195, 196, 210, 214, 217, 241, 251, 252, 293, 295, 324, 348, 356, 358, 382, 458, 512, 514, 530, 536, 542, 563, 564, 621, 627, 627, 681, 690, 744, 756, 777, 790, 814, 832, 910, 940, 950, 980, 1082, 1092, 1126, 1131, 1180, 1182, 1228, 1324, 1420, 1423, 1459, 1492], "q = (1, 0, 1/2)": [85, 85, 119, 119, 130, 130, 144, 144, 176, 176, 199, 199, 208, 208, 236, 236, 268, 268, 288, 288, 306, 306, 345, 345, 436, 436, 506, 506, 537, 537, 574, 574, 590, 590, 620, 620, 700, 700, 715, 715, 760, 760, 888, 888, 930, 930, 963, 963, 1068, 1068, 1118, 1118, 1214, 1214, 1260, 1260, 1407, 1407, 1476, 1476], "q = (0, 0, 1/2)": [104, 104, 116, 116, 131, 131, 151, 151, 187, 187, 201, 201, 205, 205, 215, 215, 260, 260, 287, 287, 316, 316, 363, 363, 440, 440, 501, 501, 524, 524, 575, 575, 590, 590, 618, 618, 704, 704, 718, 718, 764, 764, 888, 888, 915, 915, 953, 953, 1054, 1054, 1140, 1140, 1205, 1205, 1290, 1290, 1413, 1413, 1464, 1464]}, "dispersion_cm-1": {"(ζ, 0, 0)": {"ζ = 0": [0, 0, 0, 99, 100, 136, 143, 163, 176, 181, 187, 191, 212, 218, 227, 240, 267, 268, 268, 305, 313, 341, 365, 371, 372, 453, 499, 524, 536, 539, 552, 552, 590, 618, 632, 641, 671, 671, 755, 758, 770, 779, 816, 822, 915, 943, 944, 1018, 1060, 1097, 1112, 1120, 1201, 1222, 1303, 1333, 1410, 1430, 1438, 1452], "ζ = 1/2*": [69, 76, 101, 115, 122, 138, 165, 170, 176, 178, 179, 188, 209, 218, 222, 229, 252, 257, 273, 282, 311, 317, 351, 366, 432, 444, 499, 511, 528, 536, 577, 580, 591, 593, 614, 624, 688, 694, 717, 733, 749, 779, 879, 882, 911, 932, 953, 958, 1042, 1096, 1122, 1141, 1202, 1204, 1254, 1347, 1406, 1407, 1433, 1513], "ζ = 1": [-21, 85, 92, 114, 118, 120, 145, 160, 184, 185, 185, 189, 213, 214, 227, 235, 236, 239, 248, 297, 319, 344, 369, 409, 409, 464, 511, 522, 522, 528, 538, 552, 562, 625, 627, 632, 681, 704, 717, 731, 791, 809, 818, 831, 904, 937, 953, 967, 1094, 1109, 1119, 1152, 1174, 1180, 1200, 1372, 1406, 1410, 1414, 1557]}, "(0, ζ, 0)": {"ζ = 0": [0, 0, 0, 99, 100, 136, 143, 151, 176, 185, 187, 204, 218, 219, 227, 247, 258, 268, 268, 307, 309, 344, 365, 372, 375, 453, 497, 520, 524, 536, 552, 552, 596, 613, 618, 641, 668, 671, 755, 759, 770, 785, 822, 840, 889, 943, 944, 970, 1097, 1112, 1116, 1117, 1172, 1201, 1222, 1304, 1410, 1438, 1452, 1583], "ζ = 1/2*": [6, 81, 103, 105, 129, 135, 148, 154, 160, 189, 190, 193, 209, 219, 221, 233, 250, 252, 257, 298, 322, 350, 354, 369, 393, 452, 508, 522, 529, 537, 539, 552, 586, 615, 627, 641, 673, 682, 733, 754, 780, 795, 812, 839, 898, 941, 943, 974, 1092, 1116, 1117, 1128, 1181, 1184, 1208, 1341, 1412, 1422, 1433, 1569], "ζ = 1": [-21, 85, 92, 114, 118, 120, 145, 160, 184, 185, 185, 189, 213, 214, 227, 235, 236, 239, 248, 297, 319, 344, 369, 409, 409, 464, 511, 522, 522, 528, 538, 552, 562, 625, 627, 632, 681, 704, 717, 731, 791, 809, 818, 831, 904, 937, 953, 967, 1094, 1109, 1119, 1152, 1174, 1180, 1200, 1372, 1406, 1410, 1414, 1557]}, "(0, 0, ζ)": {"ζ = 0": [0, 0, 0, 99, 100, 136, 143, 151, 176, 181, 187, 212, 216, 218, 227, 252, 259, 268, 268, 305, 314, 341, 365, 371, 372, 453, 499, 524, 526, 536, 552, 552, 590, 615, 618, 641, 671, 687, 755, 758, 770, 779, 816, 822, 889, 943, 944, 1011, 1060, 1097, 1112, 1120, 1201, 1222, 1283, 1303, 1430, 1430, 1438, 1452], "ζ = 1/4*": [68, 70, 103, 104, 111, 132, 146, 170, 178, 181, 187, 207, 212, 213, 228, 242, 246, 251, 265, 297, 320, 340, 354, 371, 397, 479, 483, 507, 527, 536, 549, 575, 584, 605, 609, 655, 669, 694, 736, 750, 757, 772, 840, 869, 892, 941, 941, 990, 1057, 1069, 1125, 1139, 1200, 1218, 1283, 1299, 1416, 1420, 1451, 1464], "ζ = 1/2": [104, 104, 116, 116, 131, 131, 151, 151, 187, 187, 201, 201, 205, 205, 215, 215, 260, 260, 287, 287, 316, 316, 363, 363, 440, 440, 501, 501, 524, 524, 575, 575, 590, 590, 618, 618, 704, 704, 718, 718, 764, 764, 888, 888, 915, 915, 953, 953, 1054, 1054, 1140, 1140, 1205, 1205, 1290, 1290, 1413, 1413, 1464, 1464]}}, "density_of_states": {"bin_width_cm-1": 100, "percent_of_modes": [4, 15, 14, 8, 4, 11, 7, 7, 3, 7, 3, 5, 4, 1, 6, 1], "percent_imaginary": "<0.1"}, "mean_frequency_cm-1": null, "zero_point_energy_meV_per_atom": null, "vibrational_entropy_J_per_K_mol_atoms": null, "isochoric_heat_capacity_J_per_K_mol_atoms": null}, "ground_state": {"method": "r²SCAN", "program": "our DFT code", "energy_above_hull_meV_per_atom": 25, "magnetic_order_without_4f_moments": "none"}, "notes_on_the_results": {"notes": ["For the interpolation, each force constant, apart from the dipoles' part, which is summed by Ewald's method, is shared among its pair's periodic images, with weights that fall as the seventh power of their distance, and the shares are then adjusted to meet Born and Huang's conditions of rotational invariance and zero stress. That leaves the modes at the superlattice's own wavevectors as they were calculated.", "There are imaginary modes at 1 of the 6 wavevectors that were calculated. The lowest calculated mode is 21i cm⁻¹ at the zone-boundary point q = (1, 0, 0). It has 52% of its kinetic energy on O and 43% on Tb, and moves the atoms mostly along a. O moves furthest. So the crystal would probably distort at 0 K, unless zero-point motion prevents it. Heat can make such a structure stable, which harmonic phonons can't show.", "The sums over the modes don't count as values, since they need every mode to be real. With every imaginary mode taken as a real one of the same size, the sums over the zone give a mean frequency of 608 cm⁻¹, a zero-point energy of 113.2 meV per atom, and at 298 K an entropy of 13.4 and a heat capacity of 14.0 J/(K·mol of atoms). The lowest gap in the spectrum runs from 1019 to 1042 cm⁻¹.", "The dispersion's lines are in the reciprocal axes of the conventional cell, and run from Γ up to the wave that doubles the primitive cell. A point with * is interpolated, which is least sure for the lowest branches, and can make a real mode imaginary, or an imaginary one real. At ζ = 0 the longitudinal modes have their shift for that direction.", "The remaining notes are on the crystal's structure and ground state.", "The crystal lies 25 meV per atom above another structure of this formula, one from the Materials Project in space group Pnma."]}, "run_times": {"this_property": ["Our DFT code, r²SCAN single point, 33 runs (20 atoms, 4×4×4 k-mesh): 18 to 31 s each on 4 vCPUs (AMD EPYC), summing to 15 min.", "Our DFT code, r²SCAN single point, 108 runs (40 atoms, 32 k-points): 8 to 19 s each on 16 vCPUs (AMD EPYC), summing to 25 min.", "Our DFT code, r²SCAN DFPT permittivity and Born charges with their ground state (20 atoms, 45 k-points): 57 s on 16 vCPUs (AMD EPYC).", "phonopy, phonon spectrum and thermal properties from given force constants (20 atoms): 8 s on 4 vCPUs (AMD EPYC).", "phonopy, phonon spectrum and thermal properties from given force constants (20 atoms): 79 s on 1 vCPU (Intel Xeon).", "phonopy, phonon density of states from given force constants (20 atoms): 28 s on 1 vCPU (Intel Xeon).", "phonopy, phonon dispersion from given force constants (20 atoms): 1 s on 1 vCPU (Intel Xeon).", "Together these used 7.9 vCPU-hours."]}}